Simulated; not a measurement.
{"formula": "C14H8N4S2", "space_group": "P2_1/c", "property": "electric field gradients and quadrupole couplings", "method": {"name": "r²SCAN+rVV10", "program": "dft", "known_error": "In our tests on 74 crystals, 83 quadrupole couplings of various elements lay typically 10% from the measured ones, and within 25% four times in five, though small ones can be far off."}, "notes": ["The gradients are for atoms at rest. Vzz is the tensor's principal value of largest size. A coupling is the size of eQVzz/h, for the isotope's tabulated quadrupole moment Q (Stone, IAEA, INDC(NDS)-0833, 2021). A site's number counts its element's sites in the structure's order.", "Our tests had no ²H, and no ¹⁴N in a molecule. Where water or a CH₃, NH₃ or NH₄ group turns, a measured coupling is an average, and can be far smaller."], "caution": "Some of these results are doubtful; see the notes after them.", "structure": {"cell": {"a": 4.328, "b": 10.899, "c": 12.965, "beta": 105.19}, "sites": [["C", "4e", 0.0356, 0.0614, 0.0136], ["C", "4e", 0.1365, 0.5462, 0.2047], ["C", "4e", 0.1426, 0.3344, 0.2431], ["C", "4e", 0.2342, 0.583, 0.8949], ["C", "4e", 0.2846, 0.0508, 0.7703], ["C", "4e", 0.3051, 0.0784, 0.1002], ["C", "4e", 0.4385, 0.5322, 0.6405], ["H", "4e", 0.2301, 0.6388, 0.2191], ["H", "4e", 0.2379, 0.2466, 0.7898], ["H", "4e", 0.4078, 0.1663, 0.1293], ["H", "4e", 0.4444, 0.5965, 0.9616], ["N", "4e", 0.1132, 0.6824, 0.8388], ["N", "4e", 0.121, 0.0312, 0.3767], ["S", "4e", 0.2339, 0.6572, 0.5693]], "relaxed_in": "r²SCAN+rVV10", "starting_structure": "a measured one from the Crystallography Open Database"}, "values": {"sites": {"C1": {"Vzz_1e21_V_per_m2": -1.87, "asymmetry": 0.32}, "C2": {"Vzz_1e21_V_per_m2": 3.42, "asymmetry": 0.44}, "C3": {"Vzz_1e21_V_per_m2": 3.22, "asymmetry": 0.4}, "C4": {"Vzz_1e21_V_per_m2": 2.95, "asymmetry": 0.82}, "C5": {"Vzz_1e21_V_per_m2": 2.52, "asymmetry": 0.49}, "C6": {"Vzz_1e21_V_per_m2": 1.97, "asymmetry": 0.43}, "C7": {"Vzz_1e21_V_per_m2": -1.88, "asymmetry": 0.63}, "H1": {"Vzz_1e21_V_per_m2": 2.77, "asymmetry": 0.08, "isotope": "2H", "quadrupole_coupling_size_MHz": 0.192, "highest_NQR_line_MHz": 0.147}, "H2": {"Vzz_1e21_V_per_m2": 2.7, "asymmetry": 0.08, "isotope": "2H", "quadrupole_coupling_size_MHz": 0.186, "highest_NQR_line_MHz": 0.144}, "H3": {"Vzz_1e21_V_per_m2": 2.87, "asymmetry": 0.08, "isotope": "2H", "quadrupole_coupling_size_MHz": 0.198, "highest_NQR_line_MHz": 0.152}, "H4": {"Vzz_1e21_V_per_m2": 2.65, "asymmetry": 0.09, "isotope": "2H", "quadrupole_coupling_size_MHz": 0.183, "highest_NQR_line_MHz": 0.142}, "N1": {"Vzz_1e21_V_per_m2": -9.56, "asymmetry": 0.34, "Vzz_axis": "at 58° to its shortest bond (to C)", "isotope": "14N", "quadrupole_coupling_size_MHz": 4.72, "highest_NQR_line_MHz": 3.94}, "N2": {"Vzz_1e21_V_per_m2": -9.53, "asymmetry": 0.35, "Vzz_axis": "at 59° to its shortest bond (to C)", "isotope": "14N", "quadrupole_coupling_size_MHz": 4.71, "highest_NQR_line_MHz": 3.95}, "S": {"Vzz_1e21_V_per_m2": 17.8, "asymmetry": 0.82, "isotope": "33S", "quadrupole_coupling_size_MHz": 29.9, "highest_NQR_line_MHz": 16.5}}}, "ground_state": {"method": "r²SCAN+rVV10", "program": "dft", "energy_above_hull_meV_per_atom": 262, "magnetic_order": "none"}, "notes_on_the_results": {"notes": ["By Löwdin's projections, N1's p orbital along the axis of Vzz holds 1.62 electrons, and the two across it 1.15 each on average; N2's p orbital along the axis of Vzz holds 1.62 electrons, and the two across it 1.14 each on average. These counts move charge from anions to cations, so they compare only between sites with like neighbours, and to about 0.03 electron. In our tests such counts followed large changes of a gradient, but not always those of about 10%.", "Where the asymmetry is near 1, Vzz's sign and axis say little.", "The remaining notes are on the crystal's structure and ground state.", "In our tests on crystals of molecules, so narrow a gap in r²SCAN+rVV10 was typically 25 to 40% narrower than HSE06's, which may itself be too narrow."]}, "run_times": {"this_property": ["r²SCAN+rVV10 single point with electric field gradients (56 atoms, 84 k-points): 32 s on 16 vCPUs (Intel Xeon).", "r²SCAN+rVV10 single point (56 atoms, 84 k-points): 37 s on 16 vCPUs (Intel Xeon).", "Together these used 18 vCPU-minutes."]}}